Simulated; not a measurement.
{"formula": "BaCaMgAsP", "space_group": "Cmc2_1", "property": "point defect", "of": {"defect": "Ca vacancy"}, "method": {"name": "HSE06 supercell at one k-point, with the atoms held where r²SCAN+rVV10 left them after a search in PBEsol, and corrected for its size", "program": "VASP 6.6.1, with our DFT code for the band gap and the permittivities, and pydefect 0.10.1 for the correction"}, "notes": ["Charges from +2 to −2 were calculated, in a supercell of 50 atoms whose images lie 11.3 Å apart. There, at one mean-value k-point, away from Γ, VASP relaxed 26 defect structures with PBEsol, and then, with r²SCAN+rVV10, the best at each charge that the defect held. A relaxation stops, often at its first step in the second functional, once it is predicted to gain under 4 meV more in the first or 8 meV in the second, and that gain is counted. One that runs out of steps may have up to 50 meV left. The size correction (after Kumagai and Oba) uses a static permittivity of 14.7 to 17.4 by axis.", "A shallow level's depth isn't the hybrid's own, since the model takes its mass and permittivity from the study in r²SCAN."], "caution": "Some of these results are doubtful; see the notes after them.", "values": {"host_band_gap_eV": 1.31, "stable_charges": [0, -1, -2], "further_charges_may_be_stable": true, "transition_levels": [{"charges": "0/-1", "above_valence_band_eV": null, "below_conduction_band_eV": null}, {"charges": "-1/-2", "above_valence_band_eV": 0.09, "below_conduction_band_eV": 1.22, "kind": "shallow acceptor"}]}, "structure": {"cell": {"a": 4.394, "b": 17.381, "c": 7.118}, "sites": [["Ba", "4a", 0, 0.2018, 0], ["Ca", "4a", 0, 0.0287, 0.309], ["Mg", "4a", 0, 0.4066, 0.1412], ["As", "4a", 0, 0.4443, 0.5171], ["P", "4a", 0, 0.1613, 0.5511]], "relaxed_in": "r²SCAN+rVV10", "starting_structure": "a calculated one from the Open Quantum Materials Database"}, "ground_state": {"method": "r²SCAN+rVV10", "program": "our DFT code", "energy_above_hull_meV_per_atom": 4, "magnetic_order": "none"}, "notes_on_the_results": {"notes": ["VASP then ran HSE06 on four of the defect's structures and on the perfect cell, with the atoms held. Those are the states that were stable in r²SCAN or might become so, and the hybrid hasn't tested any other charge. The valence-band top is the perfect cell's highest level, moved by r²SCAN's step from its k-point to the true top, and the gap of 1.3 eV is HSE06's by our DFT code.", "A carrier that is widely spread in r²SCAN isn't shown to be localised in the hybrid. In so small a cell its exchange with itself and the size correction then make its level too deep, so that isn't settled. In our tests such acceptors came out 0.15 to 0.35 eV deeper than measured.", "A charge of +2 isn't counted, since its last carriers may belong to the host, and stay near the defect only in so small a cell. But it may be a real state of the defect.", "As the Fermi level rises through the gap, the defect's charge seems to go from +2 to 0, then −1, then −2. (+2/0) isn't settled, and came out 0.02 eV above the valence-band top and 1.29 eV below the conduction-band bottom. It takes more than one electron at once, and there the charge +1 lies at most 0.02 eV higher (which is what a free hole adds to the charge of 0), so the size of any negative U isn't known. (0/−1) isn't settled, and came out 0.06 eV above the valence-band top and 1.25 eV below the conduction-band bottom. (−1/−2) is shallow: no deeper state of its hole was found, and a hydrogen-like model with a calculated band mass of 0.44 free-electron masses binds it by roughly 0.091 eV.", "Counting from the valence-band top, the study from r²SCAN+rVV10's energies, in the same gap, has (0/−1) shallow, about 0.023 eV from the valence-band top by a hydrogen-like model; (−1/−2) shallow, about 0.091 eV from the valence-band top by a hydrogen-like model.", "At a charge of −2, its nearest P (at first 2.88 Å away) moves about 0.15 Å outwards, its 4 nearest As (at first 3.03 to 3.06 Å away) move about 0.1 Å outwards, and its 4 nearest Mg (at first 3.28 to 3.42 Å away) move about 0.2 Å inwards. At a charge of 0, its nearest P (at first 2.88 Å away) moves about 0.2 Å outwards, its 4 nearest As (at first 3.03 to 3.06 Å away) move by up to 0.1 Å outwards and 0.4 Å inwards, and its 4 nearest Mg (at first 3.28 to 3.42 Å away) move by up to 0.2 Å outwards and 0.2 Å inwards. At a charge of +2, one As atom nearby moves 2.5 Å, into the empty site, and then has 1 P at 2.44 Å, 1 As at 2.72 Å and 1 Mg at 2.86 Å.", "In HSE06 some of the charge is in a band at a charge of −1, so that state is left out.", "At a charge of 0 or above, the vacancy's holes can bond the anions around it in many ways. So further starting structures brought those anions together, or moved one towards the empty site. The most promising new structures, if any, were also relaxed in r²SCAN+rVV10, and count where it finds them clearly lower. A still lower one isn't ruled out. That near the valence-band top, and at so high a charge, (+2/0) may not lie in the gap at all, given the error of the correction for the cell's size.", "These further numbers aren't settled. A state at a charge of −1 isn't counted, since some of the charge is in a band. If it is counted, then by HSE06's own states, at +2, 0, −1 and −2, (−1/−2) lies 0.29 eV above the valence-band top. The energy of so spread a hole depends on the cell. At its one k-point, the perfect crystal's highest filled level lies 0.13 eV below the valence-band top, and the hole gains up to 0.10 eV by exchange with itself.", "At a charge of +2 it has in effect become As on Ca's site beside a vacancy of As. No barrier to that change was calculated, so a plain vacancy may persist, with other levels. Only the nearest neighbours are listed, so longer bonds may be left out.", "The remaining notes are on the crystal's structure and ground state.", "At its size, the gap in r²SCAN+rVV10 is typically 20 to 40% too narrow, by our tests, and can be under half the real one."], "on_the_method": {"known_error": "This sort of defect wasn't checked systematically, but donors' levels deeper than 0.1 eV were 0.3 eV from measured ones on average, and anion vacancies' 0.5 eV."}}, "run_times": {"this_property": ["Our DFT code, r²SCAN single point, 2 runs (10 atoms): 15 s (40 k-points) and 27 s (162 k-points) on 4 vCPUs (AMD EPYC).", "Our DFT code, r²SCAN single point with band energies, 2 runs (10 atoms, 40 k-points): 12 s (bands at 8 k-points) and 29 s (bands at 63 k-points) on 4 vCPUs (AMD EPYC).", "Our DFT code, HSE06 single point with band energies (10 atoms, 48 k-points, bands at 2 k-points): 2.2 min on 16 vCPUs (Intel Xeon).", "Our DFT code, r²SCAN single point with band energies (10 atoms, 80 k-points, bands at 4 k-points): 15 s on 4 vCPUs (Intel Xeon).", "Our DFT code, r²SCAN DFPT Γ-point phonons, permittivity and Born charges with their ground state (10 atoms, 120 k-points, further k-points of its own for the field's response): 2.9 min on 16 vCPUs (Intel Xeon).", "pydefect, finite-size charge corrections, 23 runs: 2 to 3 s each on 4 vCPUs, summing to 49 s.", "Its runs, timed or not, include those on the perfect crystal, and the semilocal search for the defect's structures."]}}